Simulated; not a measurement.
{"formula": "KNa2CrO4", "space_group": "I222", "property": "magnetic ground state among collinear orders", "method": {"name": "r²SCAN+U (U = 1 eV on Cr)", "program": "dft", "known_error": "On oxides and halides with a U in our tests, it told rightly whether a magnet has a net moment or is an antiferromagnet in 158 of 184, missed measured ordered moments by 0.3 μB on average, and gave an order to 10 of 11 that really have none. Its competing phases and elements may have used any of our builds. Put on one zero, their energies agreed within 0.13 meV per atom in nine of ten, but about one magnetic run in fifty ended in another state."}, "notes": ["The moments are spins alone, and a site's is that within a sphere whose radius is about 0.4 of its atom's shortest bond.", "With a U, an order of the d orbitals can distort a crystal far more than it really does."], "caution": "Some of these results are doubtful; see the notes after them.", "structure": {"cell": {"a": 5.728, "b": 5.742, "c": 7.183}, "sites": [["K", "2a", 0, 0, 0], ["Na", "4j", 0, 0.5, 0.2462], ["Cr", "2c", 0, 0, 0.5], ["O", "8k", 0.1726, 0.1768, 0.368]], "relaxed_in": "r²SCAN+U (U = 1 eV on Cr)", "starting_structure": "a calculated one from the Alexandria database"}, "values": {"magnetic_order": "antiferromagnetic", "kind_of_order_is_decided_in_this_method": true, "net_moment_μB_per_formula_unit": 0.0, "site_moments_μB": {"Cr": [0.78, -0.78]}, "list_of_orders": [{"order": "the ground state's order (spins opposed in all of the Cr–Cr pairs at 5.42 Å, none at 5.74 Å and none at 7.18 Å)", "energy_meV_per_magnetic_atom": -1.2}, {"order": "spins opposed in half of the Cr–Cr pairs at 5.42 Å, all at 5.74 Å and none at 7.18 Å", "energy_meV_per_magnetic_atom": -0.8}, {"order": "spins opposed in half of the Cr–Cr pairs at 5.42 Å, all at 5.74 Å and all at 7.18 Å", "energy_meV_per_magnetic_atom": -0.8}, {"order": "spins opposed in half of the Cr–Cr pairs at 5.42 Å, half at 5.74 Å and none at 7.18 Å", "energy_meV_per_magnetic_atom": -0.7}, {"order": "parallel spins", "energy_meV_per_magnetic_atom": 0}]}, "ground_state": {"method": "r²SCAN+U", "program": "dft", "energy_above_hull_meV_per_atom": 2}, "notes_on_the_results": {"notes": ["By their coarse meshes of k-points, the list's energies can be several meV off.", "The crystal's structure is within 0.1 Å of space group I-42m.", "The crystal's relaxation began in space group I-42m with 8 atoms in the primitive cell, and didn't keep that symmetry.", "Spins are opposed in all of the Cr–Cr pairs at 5.42 Å and in none at 5.74 Å. The spins form alternating (001) layers, 3.6 Å apart.", "This is the lowest state found from 12 collinear starts. The list's distances and energies, per Cr, are from rougher runs with fewer k-points, on the structure relaxed from parallel spins. With the full k-points, and relaxed only where that promised a gain, this state lies 1.2 meV per Cr below parallel spins. Relaxing this order promised next to no gain, so its structure is the one to which the parallel start relaxed. The list leaves out further states, from −0.7 up.", "The electrons with a U may settle in several states, and this is the lowest that a search found in this cell. The orbitals with a U have less symmetry than the starting structure, and the atoms were free to follow.", "In our tests on oxides of tetravalent or pentavalent Cr, so narrow a gap in r²SCAN with a U was typically a quarter of HSE06's. So it may be several times too narrow, though the only one that we could set against measurement was too wide."]}}